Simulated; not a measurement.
{"formula": "ZnNiPdO4", "space_group": "Imma", "property": "magnetic ordering temperature, exchange couplings and magnons", "method": {"name": "r²SCAN+U (U = 2.4 eV on Ni) fit to collinear orders' energies, with a classical Monte Carlo", "program": "The DFT code and UppASD 6.0.2", "known_error": "On oxides and fluorides with a U it was mostly too low, and came within a quarter of the measured ordering temperature for 7 of 9 in our first test but only 1 of 11 in a second, where it gave 0.1 to 2 times the measured one, and it was far too high for a ferromagnetic iodide."}, "notes": ["These values belong to the calculated collinear order, which may well not be the real one, and another order would have others.", "The couplings are from the energies of collinear orders, with the relaxed crystal held. 15 runs were made, in cells of up to 28 atoms. The k-meshes have 64 to 125 points.", "The model leaves out anisotropy, which can hold a collinear order against a small gain.", "The Curie–Weiss temperature is much rougher than an ordering temperature, and can have the wrong sign where couplings compete.", "A coupling's neighbours are the number of such pairs that an atom of its first site has, on average.", "With the same couplings, quantum spins S would have mean-field and Curie–Weiss temperatures (S + 1)/S times as large as these classical ones.", "With a U the couplings and magnons may still be too strong. Classical spins order too low, which can hide that in the temperature.", "The remaining notes are on the crystal's structure and ground state.", "In our tests on oxides of divalent Mn or Ni, the gap in r²SCAN with a U was mostly too narrow, by up to 1.8 eV.", "r²SCAN+U can choose the wrong magnetic order, or give one to a crystal that really has none."], "caution": "Some of these results are doubtful; see the notes after them.", "structure": {"cell": {"a": 5.866, "b": 6.037, "c": 8.52}, "sites": [["Zn", "4e", 0, 0.25, 0.6442], ["Ni", "4c", 0.25, 0.25, 0.25], ["Pd", "4a", 0, 0, 0], ["O", "8h", 0, 0.0194, 0.2348], ["O", "8i", 0.2287, 0.25, 0.0036]], "relaxed_in": "r²SCAN+U (U = 2.4 eV on Ni)", "starting_structure": "a calculated one from the Alexandria database"}, "values": {"neel_temperature_K": null, "mean_field_temperature_K": null, "curie_weiss_temperature_K": -13, "model_keeps_the_order": false, "magnon_bandwidth_meV": null, "mean_spins_with_what_they_induce_μB": {"Ni": 2.0}, "chief_couplings": [{"pair": "Ni–Ni", "distance_Å": 2.93, "neighbours": 2, "spins": "parallel", "J_meV": 2.56}, {"pair": "Ni–Ni", "distance_Å": 5.22, "neighbours": 4, "spins": "opposed", "J_meV": 0.03}, {"pair": "Ni–Ni", "distance_Å": 5.87, "neighbours": 2, "spins": "parallel", "J_meV": -1.19}, {"pair": "Ni–Ni", "distance_Å": 5.99, "neighbours": 4, "spins": "opposed", "J_meV": -0.61}, {"pair": "Ni–Ni", "distance_Å": 5.99, "neighbours": 4, "spins": "opposed", "J_meV": -0.55}, {"pair": "Ni–Ni", "distance_Å": 6.04, "neighbours": 2, "spins": "parallel", "J_meV": -0.78}, {"pair": "Ni–Ni", "distance_Å": 6.71, "neighbours": 4, "spins": "parallel", "J_meV": -0.02}]}, "ground_state": {"method": "r²SCAN+U", "program": "dft", "energy_above_hull_meV_per_atom": 0, "magnetic_order": "antiferromagnetic"}, "notes_on_the_results": {"notes": ["They are fitted to E = −Σ J e·e over pairs of unit vectors, so a positive J favours parallel spins. There are 7 couplings, out to 6.7 Å, which take in those of longer bonds. The fit misses the energies by 0.05 meV per spin, where those energies span 9.6 meV per spin.", "All of one atom's couplings add up to: Ni +5.57 meV. In such a sum each counts as positive where it favours this order. In the model, parallel spins lie 4.5 meV per spin above this order, with the structure held.", "Cooled in UppASD, the model ends in a spiral or canted state, 0.23 meV per spin below this order. That gain is 7.6% of the cooled state's energy. In that state the Ni–Ni pairs at 5.99 Å that are opposed in this order have a mean cosine of −0.45, and the Ni–Ni pairs at 6.04 Å that are parallel in this order have a mean cosine of −0.38.", "In a classical Monte Carlo (UppASD) the cooled state orders at 8.8 K, against 23 K in mean field. Since that state isn't the collinear order that was calculated, neither of its temperatures is given as a value."]}, "run_times": {"this_property": ["r²SCAN+U single point, 13 runs (28 atoms, spin-polarised): from 15 s to 30 s (both of those: 72 k-points) on 16 vCPUs (AMD EPYC), summing to 4.2 min.", "r²SCAN+U single point, 2 runs (14 atoms, 5×5×5 k-mesh, spin-polarised): 20 to 25 s each on 4 vCPUs (AMD EPYC).", "UppASD, classical Heisenberg Monte Carlo temperature scan with the model's ground state (4 spins and 44 couplings per cell, supercells of some thousands of spins): 41 s on 16 vCPUs (AMD EPYC).", "Together these used 82 vCPU-minutes."]}}